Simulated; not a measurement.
{"formula": "C8H20Cl3NPd", "space_group": "Immm", "property": "orbital make-up of the electronic states", "method": {"name": "r²SCAN+rVV10, with Löwdin's projections of the states", "program": "our DFT code", "known_error": "In our tests on 61 crystals, our DFT code and VASP agreed within 0.05 eV on a centre and 1 point on a share nine times in ten, but another choice of orbitals often changes a share by 10 to 60% of itself, and typically moves a centre by 0.1 eV, or by 0.3 for an early metal's d and 0.7 for a metal's p."}, "notes": ["Our DFT code projects the states on free atoms' orbitals, made orthogonal by Löwdin's method, and our own script averages over energy, so counts and shares are approximate.", "A shell's centre is the mean energy of the middle 80% of its filled states, over all its element's atoms, and its marks are the means around their 10% and 90% points. Its count includes its share of the bonds, so a formally empty shell has one too.", "Energies are from the valence-band top, and states are counted down to −12 eV. A shell may have gaps between its marks, so its centre is a mean and needn't be a level. Weight in a distant band can pull a mark far out, and the centre too.", "The shares of the highest filled and the lowest empty state are means over any states that are degenerate with them. Those within 0.3 eV can differ, since a flatter band nearby can outweigh that state.", "The rest of the states lies in shells that aren't named, such as most elements' outer s, or in no orbital, as between the atoms. Most metals' empty p shells aren't projected on, so their neighbours' counts and shares take in part of that weight."], "caution": "Some of these results are doubtful; see the notes after them.", "values": {"filled_shells": {"N 2p": {"electrons_per_atom": 2.8, "centre_eV": -6.47, "lower_mark_eV": -10.6, "upper_mark_eV": -3.2}, "H 1s": {"electrons_per_atom": 0.7, "centre_eV": -4.99, "lower_mark_eV": -9.6, "upper_mark_eV": -3.0}, "Pd 4d": {"electrons_per_atom": 8.8, "centre_eV": -1.53, "lower_mark_eV": -4.5, "upper_mark_eV": -0.1}, "C 2p": {"electrons_per_atom": 3.1, "centre_eV": -4.83, "lower_mark_eV": -7.9, "upper_mark_eV": -3.1}, "Cl 3p": {"electrons_per_atom": 5.5, "centre_eV": -2.26, "lower_mark_eV": -4.7, "upper_mark_eV": -0.4}}, "shares_within_0.3_eV_of_the_valence_band_top_percent": {"Pd 4d": 55, "Cl 3p": 43, "C 2p": 1, "the rest": 1}, "shares_within_0.3_eV_of_the_conduction_band_bottom_percent": {"Cl 3p": 49, "Pd 4d": 45, "the rest": 6}, "shares_of_the_highest_filled_state_percent": {"Pd 4d": 56, "Cl 3p": 42, "C 2p": 1, "the rest": 1}, "shares_of_the_lowest_empty_state_percent": {"Pd 4d": 47, "Cl 3p": 44, "the rest": 7}}, "structure": {"cell": {"a": 8.648, "b": 12.144, "c": 12.825}, "sites": [["N", "4i", 0, 0, 0.2494], ["H", "8l", 0, 0.2727, 0.3272], ["H", "8m", 0.379, 0, 0.1652], ["H", "16o", 0.1016, 0.0911, 0.3701], ["H", "16o", 0.1021, 0.2227, 0.2178], ["H", "16o", 0.1245, 0.0724, 0.1275], ["H", "16o", 0.184, 0.4271, 0.2241], ["Pd", "4g", 0, 0.3601, 0], ["C", "8l", 0, 0.0997, 0.3206], ["C", "8l", 0, 0.21, 0.2662], ["C", "8m", 0.138, 0, 0.1769], ["C", "8m", 0.2947, 0, 0.2284], ["Cl", "4f", 0.1836, 0.5, 0], ["Cl", "8n", 0.1966, 0.2337, 0]], "relaxed_in": "r²SCAN+rVV10", "starting_structure": "a measured one from the Crystallography Open Database"}, "ground_state": {"method": "r²SCAN+rVV10", "program": "our DFT code", "energy_above_hull_meV_per_atom": 73, "magnetic_order": "none"}, "notes_on_the_results": {"notes": ["What a shell has below the lowest energy that is counted, as in the 2s bands of N, O and F, is left out, so its count can be short. That limit may run through a band here, so the marks and centres of N 2p may depend on it.", "The remaining notes are on the crystal's structure and ground state.", "Its volume ends 6% smaller than in the measured structure from which it began. The calculation leaves out thermal and zero-point expansion.", "In our tests on crystals of molecules, so narrow a gap in r²SCAN+rVV10 was typically 25 to 40% narrower than HSE06's."]}, "run_times": {"this_property": ["Our DFT code, r²SCAN+rVV10 single point with density of states (66 atoms, 4×4×4 k-mesh, 8×8×8 k-mesh for the density of states): 93 s on 16 vCPUs (AMD EPYC)."]}}